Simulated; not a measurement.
{"formula": "BaLaF6", "space_group": "P-1", "property": "refractive index and optical absorption", "method": {"name": "r²SCAN by independent particles, moved to HSE06's gap, without excitons, local fields, phonons or spin–orbit coupling", "program": "dft", "known_error": "We have no test on magnets, and in our tests on 54 other crystals with direct gaps over 1.2 eV, it missed the refractive index measured below the gap by 3% on average."}, "notes": ["In a magnet one shift for all transitions is crude, and those within an ion's own shell, which colour many such crystals, are missing. r²SCAN misplaces the f levels of La, so the transitions from or to them are unreliable.", "The onsets share the error of HSE06's gap. We have no test on such magnets, and in our tests on 44 magnetic insulators of 3d metals HSE06 missed the measured gap by 0.7 eV on average.", "Coordinates of k are in the reciprocal axes of the conventional cell.", "The remaining notes are on the crystal's structure and ground state.", "Where the moments lie on non-metals, the gap in r²SCAN can be far narrower than a hybrid functional's.", "r²SCAN can choose the wrong magnetic order, or give one to a crystal that really has none."], "caution": "The crystal's structure or ground state is in some doubt; see the notes after the results.", "values": {"refractive_index_at_long_wavelengths": 1.67, "electronic_permittivity": 2.79, "refractive_index_at_589_nm": 1.76, "refractive_index_at_589_nm_by_polarisation": {"at 31° from c": 1.61, "at 50° from b": 1.76, "at 39° from a": 1.9}, "birefringence_at_long_wavelengths": 0.176, "birefringence_at_589_nm": 0.294, "abbe_number": 5.7, "onset_of_direct_absorption_at_1_per_μm_eV": 2.82, "onset_above_band_gap_eV": 0.0, "onset_of_direct_absorption_at_10_per_μm_eV": 2.87, "direct_absorption_at_589_nm_per_μm": 0, "efficiency_of_an_ideal_solar_cell_0.5_μm_thick_by_direct_absorption_percent": 6.7}, "structure": {"cell": {"a": 7.652, "b": 8.663, "c": 8.643, "alpha": 104.46, "beta": 111.3, "gamma": 92.99}, "sites": [["Ba", "2i", 0.1729, 0.4302, 0.236], ["Ba", "2i", 0.3012, 0.3194, 0.7606], ["La", "2i", 0.2194, 0.9057, 0.249], ["La", "2i", 0.3436, 0.7997, 0.7664], ["F", "1a", 0, 0, 0], ["F", "1f", 0.5, 0, 0.5], ["F", "2i", 0.0382, 0.3322, 0.8906], ["F", "2i", 0.1187, 0.1576, 0.4102], ["F", "2i", -0.0993, -0.0141, 0.2874], ["F", "2i", 0.1305, 0.5569, 0.68], ["F", "2i", 0.1969, 0.7736, 0.4648], ["F", "2i", 0.1388, 0.8071, 0.9321], ["F", "2i", 0.4194, 0.5116, 0.5687], ["F", "2i", 0.3526, 0.1705, 0.2479], ["F", "2i", 0.4878, 0.0788, 0.873], ["F", "2i", 0.3544, 0.6748, 0.2109], ["F", "2i", 0.4803, 0.3792, 0.0947]], "relaxed_in": "r²SCAN", "starting_structure": "a guess, made by putting other elements into another crystal's structure, and relaxing or resizing it with learned potentials"}, "ground_state": {"method": "r²SCAN", "program": "dft", "energy_above_hull_meV_per_atom": 65, "magnetic_order": "ferromagnetic", "kind_of_order_is_decided_in_this_method": false}, "notes_on_the_results": {"notes": ["Every transition is moved up by 1.41 eV, which makes the least direct gap 2.82 eV, as in HSE06. That is also its band gap.", "The transition across r²SCAN's least direct gap, at the zone-boundary point k = (0.5, 0, −0.5), is weak: its Kane energy 2|p|²/m is 0.03 eV, as a mean over polarisations. No transition at that point up to 3.0 eV higher has a mean Kane energy of 1 eV. But absorption is strong just above that gap, so the transition across the least direct gap doesn't describe the edge.", "Some polarisation reaches 1 per μm at 2.82 eV, and at 2.93 eV all of them do, a spread of 0.11 eV. The first polarisation lies at 43° from b and the last at 26° from c, 88° apart.", "Up to 10 eV, the mean ε₂, smoothed by 0.1 eV, has peaks of 2.3 at 3.2 eV, 1.0 at 5.4 eV and 0.77 at 9.2 eV.", "Sunlight (AM1.5G) offers 2.9 mA/cm² above the band gap of 2.82 eV, of which a film 500 nm thick on a mirror, with no reflection at its front, absorbs 2.9. With only the radiative loss of a perfect absorber with that gap, a film's efficiency would be 6.7%.", "The remaining notes are on the crystal's structure and ground state.", "The crystal's relaxation moved far from the starting structure.", "The magnetic order is undecided, since the lowest states are too close to rank with confidence."]}, "run_times": {"this_property": ["HSE06 single point with band energies (32 atoms, 18 k-points, bands at 8 k-points, spin-polarised): 57 s on 32 vCPUs (AMD EPYC).", "r²SCAN single point with independent-particle optics (32 atoms, 128 k-points, 301 bands, k·p interpolation between the k-points, spin-polarised): 3.3 min on 16 vCPUs (AMD EPYC).", "r²SCAN single point with independent-particle optics (32 atoms, 128 k-points, 1 k-point for the optics, 110 empty bands, spin-polarised): 3.6 min on 16 vCPUs (AMD EPYC).", "Together these used 2.4 vCPU-hours."]}}